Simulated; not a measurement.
{"formula": "CuCdAlS3", "space_group": "Cm", "property": "Raman spectrum", "method": {"name": "harmonic modes at Γ, from force constants, Born charges and Raman tensors by perturbation theory in r²SCAN, with Placzek's formula for a powder's areas at 532 nm and 300 K, off resonance", "program": "The DFT code, with our own scripts for the modes, their symmetries and their areas", "known_error": "In our tests on 40 insulators, half of 110 measured Raman lines were met within 1.4%, and nine in ten within 7%; the line of largest area was the one that is measured strongest in 8 of 10 crystals (whose spectra we took from memory), and no efficiency was set against a measured one."}, "notes": ["Strongest means of largest area. Widths aren't calculated, and a narrow line may stand taller.", "Only a few kinds of bond are examined in naming a mode's motion, so it may also stretch others.", "The remaining notes are on the crystal's structure and ground state.", "r²SCAN puts Cu's and Ag's filled d levels too high, so such a compound's gap is typically 0.6 to 1.1 eV too narrow, and can close."], "caution": "Some of these results are doubtful; see the notes after them.", "values": {"lines_allowed_by_symmetry": 15, "strongest_line_cm-1": 262, "strongest_line_percent_of_area": 39, "strongest_line_efficiency_1e-9_per_cm_per_sr": 1300, "total_efficiency_1e-9_per_cm_per_sr": 3300, "lines": [{"frequency_cm-1": 60, "symmetry": "A″", "area_percent_of_strongest": 4, "kinetic_energy_and_motion": "Cd 41%, Cu 40%, S 18%"}, {"frequency_cm-1": 88, "symmetry": "A′", "area_percent_of_strongest": 1, "kinetic_energy_and_motion": "Cu 58%, Cd 33%"}, {"frequency_cm-1": 99, "symmetry": "A′", "area_percent_of_strongest": 8, "kinetic_energy_and_motion": "Cu 46%, Cd 36%"}, {"frequency_cm-1": 109, "symmetry": "A″", "area_percent_of_strongest": 6, "kinetic_energy_and_motion": "S 38%, Al 38%, Cu 16%"}, {"frequency_cm-1": 165, "symmetry": "A′", "area_percent_of_strongest": 21, "kinetic_energy_and_motion": "S 35%, Cu 31%, Cd 19%"}, {"frequency_cm-1": 172, "symmetry": "A′", "area_percent_of_strongest": 23, "kinetic_energy_and_motion": "S 41%, Cd 22%, Al 19%"}, {"frequency_cm-1": 252, "symmetry": "A″", "area_percent_of_strongest": 9, "kinetic_energy_and_motion": "S 83%"}, {"frequency_cm-1": 262, "symmetry": "A′", "area_percent_of_strongest": 100, "kinetic_energy_and_motion": "S 97%"}, {"frequency_cm-1": 273, "symmetry": "A″", "area_percent_of_strongest": 18, "kinetic_energy_and_motion": "S 79%, Cu 19%; stretches Cu–S"}, {"frequency_cm-1": 282, "symmetry": "A′", "area_percent_of_strongest": 16, "kinetic_energy_and_motion": "S 84%"}, {"frequency_cm-1": 296, "symmetry": "A′", "area_percent_of_strongest": 12, "kinetic_energy_and_motion": "S 84%"}, {"frequency_cm-1": 330, "symmetry": "A′", "area_percent_of_strongest": 25, "kinetic_energy_and_motion": "S 93%"}, {"frequency_cm-1": 360, "symmetry": "A″", "area_percent_of_strongest": "<1", "kinetic_energy_and_motion": "S 50%, Al 50%; stretches Al–S"}, {"frequency_cm-1": 438, "symmetry": "A′", "area_percent_of_strongest": 7, "kinetic_energy_and_motion": "Al 57%, S 43%; stretches Al–S"}, {"frequency_cm-1": 470, "symmetry": "A′", "area_percent_of_strongest": 5, "kinetic_energy_and_motion": "Al 60%, S 40%; stretches Al–S"}], "optical_modes_by_where_symmetry_allows_them": {"Raman and infrared": "10A′ + 5A″"}, "mean_electronic_permittivity": 6.07}, "structure": {"cell": {"a": 12.811, "b": 3.834, "c": 5.531, "beta": 115.36}, "sites": [["Cu", "2a", 0, 0, 0], ["Cd", "2a", 0.331, 0, 0.3161], ["Al", "2a", 0.6573, 0, 0.632], ["S", "2a", 0.1497, 0, 0.8632], ["S", "2a", 0.5083, 0, 0.2315], ["S", "2a", 0.8283, 0, 0.6111]], "relaxed_in": "r²SCAN", "starting_structure": "a calculated one, made by putting other elements into a structure from the Materials Project or the Crystallography Open Database and relaxing it with the learned potential PET-OMat"}, "ground_state": {"method": "r²SCAN", "program": "dft", "energy_above_hull_meV_per_atom": 28, "magnetic_order": "none"}, "notes_on_the_results": {"notes": ["In the vibration at 262 cm⁻¹, with the largest move of an atom taken as 0.1 Å, the first-order changes of length include +0.01 to +0.10 Å for Cu–S (2.28 to 2.34 Å long, and changing most at 2.33) and −0.09 to −0.05 Å for Cd–S (2.51 to 2.59 Å long, and changing most at 2.59).", "For the three strongest lines, the sites with at least 15% of the kinetic energy are: S1 (46%) and S3 (41%) in the A′ line at 262 cm⁻¹; S1 (55%), S2 (19%) and S3 (19%) in the A′ line at 330 cm⁻¹; S1 (25%), Cd (22%), Al (19%) and Cu (18%) in the A′ line at 172 cm⁻¹. An element's sites are numbered in the structure's order.", "With a least direct gap of only 1.09 eV in r²SCAN, the Raman strengths are rough, and in our test a gap of 1.2 eV gave ZnO the wrong strongest line. They grow fast as a gap narrows, so any error in the gap shows in them, and a laser of 2.33 eV that is near the real gap, or above it, gives other strengths, by resonance.", "Polar modes are given at their transverse frequencies, with only the Raman area that is scattered within about 15 cm⁻¹ of those. Their longitudinal and oblique waves scatter at other frequencies, up to 502 cm⁻¹, and are left out of the lines, the total and the shares.", "A separate calculation of its harmonic spectrum, by frozen waves, found no imaginary mode at its own wavevectors."]}, "run_times": {"this_property": ["r²SCAN DFPT Γ-point phonons, permittivity and Born charges with their ground state (6 atoms, 200 k-points, 1,372-point k-mesh for the density and further k-points of its own for the field's response): 58 s on 16 vCPUs (AMD EPYC).", "r²SCAN DFPT Raman tensors and χ⁽²⁾ with their ground state (6 atoms, 144 k-points, 1,960-point k-mesh for the density and further k-points of its own for the field's response): 6.0 min on 16 vCPUs (AMD EPYC).", "Together these used 1.9 vCPU-hours."]}}